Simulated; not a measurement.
{"formula": "Cr2OSe", "space_group": "P2_1/m", "property": "band gap", "method": {"name": "HSE06, without phonons or spin–orbit coupling", "program": "dft", "known_error": "In our tests on 44 magnetic insulators of 3d metals, HSE06 missed the measured gap, mostly an edge of absorption, by 0.7 eV on average, and was usually too wide."}, "notes": ["Whether the gap is direct is judged in the zone of the magnetic cell, which is twice as large as the crystal's primitive cell and folds its bands.", "HSE06 can hold up moments and open a false gap in a compound that is really a metal, as many with one d electron or a mixed valence are.", "The remaining notes are on the crystal's structure and ground state.", "r²SCAN can choose the wrong magnetic order, or give one to a crystal that really has none.", "r²SCAN puts the magnetic metals Cr, Fe and Co too low in energy beside many of their compounds, so this crystal's energy above the hull may be too high."], "values": {"band_gap_eV": 1.81, "gap_type": "indirect", "least_direct_gap_eV": 2.03}, "structure": {"cell": {"a": 3.355, "b": 6.203, "c": 6.087, "beta": 104.39}, "sites": [["Cr", "2a", 0, 0, 0], ["Cr", "2e", 0.3191, 0.25, 0.5908], ["O", "2e", 0.9178, 0.25, 0.7922], ["Se", "2e", 0.6737, 0.25, 0.2616]], "relaxed_in": "r²SCAN", "starting_structure": "a calculated one from the Open Quantum Materials Database"}, "ground_state": {"method": "r²SCAN", "program": "dft", "energy_above_hull_meV_per_atom": 166, "band_gap_eV": 0.51, "magnetic_order": "antiferromagnetic"}, "notes_on_the_results": {"notes": ["The remaining notes are on the crystal's structure and ground state.", "The crystal's relaxation began in space group Cmcm with 8 atoms in the primitive cell, and didn't keep that symmetry."]}, "run_times": {"this_property": ["HSE06 single point with band energies (16 atoms, 30 k-points, bands at 11 k-points, spin-polarised): 63 s on 16 vCPUs (AMD EPYC)."]}}